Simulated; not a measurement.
{"formula": "La4YS7", "space_group": "Cm", "property": "relaxed structure and formation energy", "method": {"name": "r²SCAN+rVV10", "program": "dft"}, "notes": ["A learned potential took the relaxation's first steps, and DFT finished it. No distortion of lower symmetry was looked for, except any that an order of spins or orbitals brings, so the crystal may be unstable against one.", "The hull is built from a list of measured and predicted phases of these elements, in the same method. Most of those were relaxed by a learned potential and then loosely by DFT, which in a few left the potential's cell as it was.", "In our tests the cohesive energies of 22 transition metals missed by 0.4 eV per atom on average, and a compound carries its elements' errors in proportion.", "The states at the Fermi level are averaged over about 0.1 eV.", "A label such as La1 counts that element's sites, in the structure's order.", "Our list of phases has no other structure of this formula, so none was compared."], "structure": {"cell": {"a": 13.483, "b": 4.003, "c": 11.915, "beta": 105.76}, "sites": [["La", "2a", 0, 0, 0], ["La", "2a", 0.1122, 0, 0.4305], ["La", "2a", 0.304, 0, 0.198], ["La", "2a", 0.6984, 0, 0.8093], ["Y", "2a", 0.8877, 0, 0.5804], ["S", "2a", 0.0399, 0, 0.7797], ["S", "2a", 0.2719, 0, 0.651], ["S", "2a", 0.3391, 0, 0.9524], ["S", "2a", 0.4923, 0, 0.5059], ["S", "2a", 0.6608, 0, 0.0545], ["S", "2a", 0.7431, 0, 0.3628], ["S", "2a", 0.9595, 0, 0.2188]], "relaxed_in": "r²SCAN+rVV10", "before_relaxation": {"source": "a calculated one from the Alexandria database", "space_group": "Cm", "cell": {"a": 13.539, "b": 4.013, "c": 11.965, "beta": 105.59}, "sites": [["La", "2a", 0, 0, 0], ["La", "2a", 0.1122, 0, 0.4299], ["La", "2a", 0.3034, 0, 0.1963], ["La", "2a", 0.6987, 0, 0.8094], ["Y", "2a", 0.8881, 0, 0.5805], ["S", "2a", 0.0409, 0, 0.7805], ["S", "2a", 0.2713, 0, 0.6504], ["S", "2a", 0.3395, 0, 0.9518], ["S", "2a", 0.4938, 0, 0.5064], ["S", "2a", 0.6603, 0, 0.0541], ["S", "2a", 0.7428, 0, 0.3623], ["S", "2a", 0.9586, 0, 0.2184]]}}, "values": {"formation_energy_eV_per_atom": -2.487, "energy_above_hull_meV_per_atom": 38, "cohesive_energy_eV_per_atom": 6.05, "band_gap_eV": 0.0, "states_at_fermi_level_per_eV_per_atom": 0.14, "unenhanced_sommerfeld_coefficient_mJ_per_K2_per_mol_of_atoms": 0.34, "density_g_per_cm3": 4.66, "volume_Å3_per_atom": 25.79, "magnetic_order": "none", "dimensions_of_bonding": 3, "is_polar": true, "nearest_neighbours_Å": {"Y–S": 2.68, "La–S": 2.79}, "neighbours": {"La1 and La2": "6 S at 2.79 to 2.92 Å [LaS₆ octahedron, angles 82 to 98°]", "La3 and La4": "8 S (7 at 2.86 to 3.10 and 1 at 3.85 to 3.92 Å)", "Y": "6 S at 2.68 to 2.80 Å [YS₆ octahedron, angles 87 to 95°]", "S1": "1 Y at 2.68 Å and 3 La (1 at 2.82 and 2 at 2.88 Å)", "S2": "2 Y at 2.80 Å and 3 La (1 at 2.91 and 2 at 3.09 Å)", "S3 and S5": "5 La at 2.89 to 3.10 Å", "S4": "2 Y at 2.73 Å and 4 La (2 at 2.87, 1 at 3.85 and 1 at 3.92 Å)", "S6": "1 Y at 2.79 Å and 4 La (2 at 2.92 and 2 at 3.07 Å)", "S7": "4 La (1 at 2.79, 1 at 2.80 and 2 at 2.86 Å)"}, "shortest_distances_of_other_pairs_Å": {"La–Y": 3.91}, "lowest_mixture_of_other_formulas": [{"formula": "La2S3", "space_group": "Pnma", "share_of_atoms": 0.463, "formation_energy_eV_per_atom": -2.538, "structure_is_from": "the Materials Project"}, {"formula": "La10Y9S27", "space_group": "C2/m", "share_of_atoms": 0.426, "formation_energy_eV_per_atom": -2.526, "structure_is_by_analogy": true}, {"formula": "LaS", "space_group": "Fm-3m", "share_of_atoms": 0.111, "formation_energy_eV_per_atom": -2.466, "structure_is_from": "the Materials Project"}], "energy_above_that_mixture_meV_per_atom": 38}, "notes_on_the_results": {"notes": ["Through its 6 to 8 S, each La shares faces with 0 to 2 La, edges with 7 to 8 La and 0 to 3 Y, and corners with 3 to 5 La and 0 to 2 Y. Through its 6 S, Y shares edges with 8 La and 2 Y, and corners with 5 La.", "The formation energy is relative to double hcp La, hcp Y (ferromagnetic in r²SCAN+rVV10, unlike the real metal; the moments lower that metal by about 40 meV per Y atom) and orthorhombic S₈.", "The relaxed crystal is itself among the listed phases, one from Alexandria.", "No lower state came from starting with parallel spins.", "Its Fermi level lies about 0.9 eV above a gap of about 1.3 eV, with 1 electron between them for every 12 atoms."], "on_the_method": {"known_error": "On compounds with a large volume per atom in our tests, it missed measured formation enthalpies by 0.06 eV per atom and volumes by 1.7% on average. Its competing phases and elements may have used any of our builds. Put on one zero, their energies agreed within 0.13 meV per atom in nine of ten, but about one magnetic run in fifty ended in another state."}}, "run_times": {"relaxation_and_ground_state": ["The learned potential PET-MAD, first guess at the structure, which DFT may not use (12 atoms): 16 s on 4 vCPUs (AMD EPYC).", "r²SCAN+rVV10 single point (12 atoms, 36 k-points, spin-polarised): 26 s on 4 vCPUs (AMD EPYC).", "r²SCAN+rVV10 single point, 4 runs (12 atoms): from 9 s (120 k-points, light settings) to 19 s (400 k-points) on 16 vCPUs (AMD EPYC), summing to 57 s.", "r²SCAN+rVV10 relaxation (12 atoms, 120 k-points, 5 steps): 19 s on 16 vCPUs (AMD EPYC).", "r²SCAN+rVV10 single point with band energies (12 atoms, 160 k-points, bands at 236 k-points): 62 s on 16 vCPUs (Intel Xeon).", "Together these used 40 vCPU-minutes."]}}